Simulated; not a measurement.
{"formula": "LuPO4", "space_group": "I4_1/amd", "property": "the elastic constants, and the bulk, shear and Young's moduli", "method": {"name": "small strains, starting from the crystal as relaxed in vdW-DF2", "program": "VASP 6.6.1", "run_in": "vdW-DF2", "as_run": ["VASP strained the relaxed crystal, in vdW-DF2."], "in_general": "The cell is strained slightly along each independent direction, its atoms are relaxed, and the elastic constants are read from the stresses, in the ground state's own method and magnetic order. The moduli are Hill's means for a dense polycrystal at 0 K. They say how a perfect crystal gives at first, and nothing of when it yields or breaks. Our DFT code, VASP or ABINIT gives the forces and stresses, and our own scripts fit the constants to them. Outside our DFT code they also relax the atoms, and they correct VASP's stress for its cutoff."}, "notes": ["VASP strained the relaxed crystal, in vdW-DF2."], "caution": "Some of these results are doubtful; see the notes after them.", "values": {"bulk_modulus_in_GPa": 139, "shear_modulus_in_GPa": 68, "Young's_modulus_in_GPa": 175}, "structure": {"origin_choice": 2, "cell": {"a": 6.927, "c": 6.107}, "sites": [["Lu", "4a", 0, 0.75, 0.125], ["P", "4b", 0, 0.25, 0.375], ["O", "16h", 0, 0.0744, 0.2135]], "relaxed_in": "vdW-DF2", "starting_structure": "a measured one from the Crystallography Open Database"}, "notes_on_the_results": {"notes": ["Elastic constants in GPa (atoms relaxed under strains of about 1%, x along a and y in the plane of a and b): C₁₁ = 263, C₁₂ = 25.7, C₁₃ = 92.2, C₃₃ = 343, C₄₄ = 75.8, C₆₆ = 23.2.", "A polycrystal, by Hill's mean: bulk modulus 139 GPa, shear modulus 67.7 GPa, Young's modulus 175 GPa, Poisson's ratio 0.29. The crystal is so anisotropic that the mean is only a rough guide, since Reuss's and Voigt's bounds put the shear modulus between 56.5 and 78.9 GPa."]}, "run_times": {"this_calculation": ["The learned potential PET-OMat, finite-difference Hessian to precondition DFT's relaxation, 4 runs (12 atoms): 12 to 13 s each on 4 vCPUs (AMD EPYC), summing to 50 s.", "VASP, vdW-DF2 relaxation in a fixed cell for the elastic constants, 4 runs (12 atoms, 5×5×5 k-mesh): from 1.9 min (2 steps) to 6.4 min (4 steps) on 16 vCPUs (AMD EPYC), summing to 15 min.", "Together these used 4.0 vCPU-hours."]}}